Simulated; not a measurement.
{"formula": "HfCoNi2", "space_group": "P4/mmm", "property": "optical response and colour of a metal", "method": {"name": "r²SCAN", "program": "dft", "known_error": "In our tests on 21 metals, its reflectance near 633 nm missed the measured one by 4 percentage points in the median, but by 19 to 28 in copper, TiN and AuAl₂, and in an earlier test by 38 in VN."}, "notes": ["The spectrum is that of independent particles, without local fields or spin–orbit coupling. The free electrons' damping isn't calculated, but taken as 0.1 eV. The transitions between bands are smeared by 0.1 eV, and their lifetimes, which would smooth peaks and dips, are left out.", "A reflectance is a flat surface's at normal incidence, and the colour is that of its mirror reflection in daylight. They and ε are means over polarisations. The film is free-standing and has that mean ε, and the sunlight is AM1.5G. The sphere is far smaller than the wavelength, and a value for a range is a mean over photon energy.", "These are the figures of the magnetic order that is given, and can change much with that order. The plasma energy and colour can be far off if the moments are false.", "The lowest plasmon is taken as the first energy at which ε₁ rises through zero with an ε₂ under 2, or under 5 if that zero is sharp. The strongest peak of energy loss can lie far higher. Over 8 eV ε₁ often grazes zero, so the plasmon can be many eV wide, and another zero could have counted. Its energy hasn't been tested against measurement.", "The remaining notes are on the crystal's structure and ground state.", "r²SCAN puts the magnetic metals Cr, Fe and Co too low in energy beside many of their compounds, so one that has been made can seem unstable, most of all where that element is among its competing phases.", "r²SCAN can give a metal moments that are too large, or that the real one lacks, and can choose the wrong order."], "structure": {"cell": {"a": 3.655, "c": 3.766}, "sites": [["Hf", "1a", 0, 0, 0], ["Co", "1c", 0.5, 0.5, 0], ["Ni", "2e", 0, 0.5, 0.5]], "relaxed_in": "r²SCAN", "starting_structure": "a calculated one from the Alexandria database"}, "values": {"unscreened_plasma_energy_of_free_electrons_eV": 3.43, "least_unscreened_plasma_energy_over_polarisations_eV": 3.29, "polarisation_of_plasmon_and_onset": "along c", "lowest_plasmon_eV": 15.74, "interband_onset_eV": null, "reflectance_percent": {"450 nm": 59, "550 nm": 64, "633 nm": 59, "650 nm": 59}, "permittivity_at_633_nm": {"ε1": 23, "ε2": 38}, "interband_ε2": {"0.5 eV": 21, "0.75 eV": 22, "1 eV": 23, "1.25 eV": 22, "1.5 eV": 22, "2 eV": 39, "3 eV": 24, "5 eV": 9.0}, "colour_CIELAB": {"L*": 84, "a*": -5, "b*": 3, "C*": 6}, "sunlight_absorbed_by_an_opaque_piece_percent": 43, "daylight_through_a_10_nm_film_percent": 9, "width_of_hyperbolic_range_eV": 0.0, "absorption_of_a_small_sphere_in_water_um2_per_um3": {"400 to 700 nm": 8.0, "700 to 1350 nm": 2.7}, "mean_interband_ε2_from_800_to_2500_nm": 22}, "ground_state": {"method": "r²SCAN", "program": "dft", "energy_above_hull_meV_per_atom": 85, "magnetic_order": "ferromagnetic"}, "notes_on_the_results": {"notes": ["The free electrons' plasma energy is 3.43 eV (3.3 across c and 3.7 along c). The plasmon is given for light polarised along c, where the crystal conducts best. That polarisation's ε₁ first rises through zero at 0.66 eV, but with an ε₂ of 27 that is too damped to count as a plasmon. The lowest zero that is sharp, or has little loss, is the plasmon at 15.74 eV.", "Up to 8 eV, the mean ε₂ of the transitions between bands has local peaks of 46 at 2.2 eV and 4.9 at 7.5 eV. For light polarised along c, the ε₂ of the transitions between bands is already over 1 at 0.3 eV, the lowest energy that is looked at, so no onset is given. A clear window, in which it stays under 1 just above the plasmon, is looked for only where the plasmon lies under 5 eV.", "The absorption of a small sphere of it in water has no strong, clear peak between 0.5 and 5 eV, but rises to 59 μm² per μm³ by 5 eV. The sphere's plasmon needs ε₁ near −3.5 and a small ε₂.", "From 2.99 eV to 3.30 eV, ε₁ is negative for one polarisation and positive for another, and that is the widest of several such stretches. But to count as hyperbolic it has to be larger in size than ε₂ in both, and no such range is 0.05 eV wide. Within that stretch it comes nearest at 3.20 eV, where ε is −6.0 + 21i across c and 1.1 + 21i along c."]}, "run_times": {"this_property": ["r²SCAN single point with independent-particle optics (4 atoms, 3,888 k-points, 972-point k-mesh for the optics, 77 bands, k·p interpolation between the k-points, spin-polarised): 1.7 min on 4 vCPUs (AMD EPYC)."]}}